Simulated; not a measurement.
{"formula": "MgCdZn2Te4", "space_group": "I-42m", "property": "piezoelectric response", "method": {"name": "r²SCAN+rVV10, from the Berry phases and stresses of strained cells, the Born charges and the vibrations at Γ, at 0 K, with the response to a field in r²SCAN", "program": "dft", "known_error": "In our tests of r²SCAN on three crystals like wurtzite, d₃₃ was 2 to 20% from the measured one, and a soft crystal's coefficients, or those whose electrons' and atoms' parts largely cancel, can be much further off."}, "notes": ["The coefficients are the independent ones of one domain, in Voigt's notation, with x along a and y in the plane of a and b. e is for a held strain, and d for a free crystal.", "The values leave out spin–orbit coupling.", "The remaining notes are on the crystal's structure and ground state.", "The gap in r²SCAN+rVV10 is typically 20 to 30% too narrow, by our tests.", "With spin–orbit coupling a gap in r²SCAN+rVV10 is usually too narrow, so it needn't be nearer the real one than the gap without."], "caution": "Some of these results are doubtful; see the notes after them.", "structure": {"cell": {"a": 6.249, "c": 12.684}, "sites": [["Mg", "2a", 0, 0, 0], ["Cd", "2b", 0, 0, 0.5], ["Zn", "4d", 0, 0.5, 0.25], ["Te", "8i", 0.2469, 0.2469, 0.134]], "relaxed_in": "r²SCAN+rVV10", "starting_structure": "a calculated one from the Alexandria database"}, "values": {"largest_longitudinal_e_C_per_m2": 0.05, "largest_longitudinal_d_pC_per_N": 1.0, "largest_shear_d_pC_per_N": 2.3, "size_of_hydrostatic_d_pC_per_N": 0.0, "largest_longitudinal_g_mV_m_per_N": 11.9, "largest_thickness_coupling_k2_percent": 0.0, "largest_shear_thickness_coupling_k2_percent": 0.1, "largest_clamped_film_e31f_C_per_m2": 0.05, "largest_harvesting_figure_GPa": 0.0, "e_C_per_m2": {"e14": 0.05, "e36": 0.02}, "d_pC_per_N": {"d14": 2.3, "d36": 0.7}, "elastic_constants_GPa": {"C11": 59.5, "C12": 38.2, "C13": 38.6, "C33": 63.7, "C44": 23.5, "C66": 25.5}}, "ground_state": {"method": "r²SCAN+rVV10", "program": "dft", "energy_above_hull_meV_per_atom": 17, "magnetic_order": "none"}, "notes_on_the_results": {"notes": ["The longitudinal e is largest in size along (x, y, z) = (0.58, 0.58, 0.58), at +0.05 C/m². Of that, −0.67 comes from the electrons with the atoms held, and +0.72 from the atoms' shifts.", "A plate's most nearly longitudinal thickness vibration has a coupling k² of under 0.1%, however the plate is cut. A shear thickness vibration's k² is up to 0.1%, with the normal along the lattice's [110]. Its motion is along (x, y, z) = (0.00, 0.00, 1.00), with an e of 0.05 C/m² in size and a stiffness at zero field of 23.5 GPa. The static permittivity along that normal is 9.6.", "In a film that its substrate holds in the plane, the transverse coefficient e₃₁,f, which is the charge on its faces for a stretch in the plane, is up to 0.05 C/m² in size, with the film's normal along (x, y, z) = (0.56, 0.56, 0.61). With that normal, e₃₁,f is −0.05 C/m² for a stretch along (x, y, z) = (−0.43, −0.43, 0.80), against −0.03 for one across that. Of the −0.05, +0.59 comes from the electrons with the atoms held, and −0.64 from the atoms' shifts. The harvesting figure e₃₁,f²/ε is under 0.1 GPa.", "In size, the largest longitudinal d is 1.0 pC/N, along (x, y, z) = (0.58, 0.58, 0.58). The largest voltage coefficient g of a plate with electrodes on its faces, which is d over the free crystal's permittivity, both along its normal, is 11.9 mV m/N, along (x, y, z) = (0.58, 0.58, 0.58). The largest shear coefficient of any cut is 2.3 pC/N in size, with the field along a, and the shear in the plane normal to the field. The crystal isn't polar, so an equal pressure on all sides gives no polarisation.", "No total e here reaches 0.1 C/m², and two programs' values can differ by 0.02 C/m², so e and the figures that follow from it are rough."]}, "run_times": {"this_property": ["r²SCAN+rVV10 finite-difference Γ-point phonons with their ground state (8 atoms, 75 k-points): 40 s on 16 vCPUs (AMD EPYC).", "r²SCAN DFPT permittivity and Born charges with their ground state (8 atoms, 75 k-points, 6×6×6 k-mesh for the density and further k-points of its own for the field's response): 36 s on 16 vCPUs (AMD EPYC).", "r²SCAN+rVV10 single point with Berry-phase polarisation, 3 runs (8 atoms, 6×6×6 k-mesh): 71 to 93 s each on 4 vCPUs (AMD EPYC), summing to 4.0 min.", "r²SCAN+rVV10 single point with Berry-phase polarisation, 2 runs (8 atoms, 6×6×6 k-mesh): 55 to 58 s each on 16 vCPUs.", "Together these used 66 vCPU-minutes."]}}